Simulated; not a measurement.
{"formula": "ZrO2", "space_group": "P2_1/c", "property": "vacancy", "of": {"defect": "O vacancy", "site": ["O", "4e", 0.0503, 0.7428, 0.5224], "charge": 0}, "method": {"name": "r²SCAN supercell, relaxed in a fixed cell", "program": "dft", "known_error": "In 25 pure metals the vacancy's energy was 0.3 eV from the measured one on average and up to 1.1 eV off, and O's in twelve oxides 0.8 eV and up to 1.9; no alloy or metallic compound was checked, and of magnetic compounds only two oxides, whose O vacancies were 0.3 and 0.9 eV too high."}, "notes": ["It is in a supercell of 96 atoms that repeats every 10.7 Å.", "In the compound the chemical potential of O is at most its element's, and wherever it is lower, the vacancy costs less by as much.", "Only the neutral defect was calculated, though in a crystal with a gap a charged one may cost less.", "An element's sites are numbered in the order in which the structure lists them.", "The remaining notes are on the crystal's structure and ground state.", "The gap in r²SCAN is typically 20 to 30% too narrow, by our tests."], "structure": {"cell": {"a": 5.154, "b": 5.226, "c": 5.332, "beta": 99.41}, "sites": [["Zr", "4e", 0.2239, 0.0422, 0.2903], ["O", "4e", 0.0503, 0.7428, 0.5224], ["O", "4e", 0.4313, 0.1673, 0.6551]], "relaxed_in": "r²SCAN", "starting_structure": "a measured one from the Crystallography Open Database"}, "values": {"formation_energy_with_its_atom_put_in_its_element_eV": 6.49, "the_same_with_no_atom_moved_eV": 6.58, "element_as": "O₂ molecules", "change_of_net_moment_muB": 0.0}, "ground_state": {"method": "r²SCAN", "program": "dft", "energy_above_hull_meV_per_atom": 0, "magnetic_order": "none"}, "notes_on_the_results": {"notes": ["Of the sites that DFT relaxed, the cheapest is O1.", "Relaxing moves the nearest atoms: 4 Zr by 0.01 Å outwards on average; 1 O by 0.02 Å inwards.", "The crystal's gap in r²SCAN is 4.16 eV, and the vacancy leaves 2.0 electrons in it, about 2.6 eV above the valence band.", "A learned potential (PET-OMat) gave DFT its first guesses, and found no other low minimum by pushing the atoms around this vacancy. Also relaxed: O2, 0.06 eV higher (its largest move is O's 0.11 Å and its highest filled level lies about 3.0 eV above the valence band)."]}, "run_times": {"this_property": ["The learned potential PET-OMat, relaxations of a supercell with a vacancy (95 atoms, 2 defect positions): 58 s on 16 vCPUs (AMD EPYC).", "r²SCAN relaxation in a fixed cell, 3 runs (6 k-points): from 2.2 min (95 atoms, 7 steps) to 8.0 min (95 atoms, 8 steps) on 16 vCPUs, summing to 13 min.", "r²SCAN single point, 8 runs (95 atoms): from 16 s (6 k-points) to 3.4 min (6 k-points, spin-polarised) on 16 vCPUs (AMD EPYC), summing to 11 min.", "r²SCAN single point, 2 runs (12 atoms): 4 s (48 k-points) and 8 s (160 k-points) on 4 vCPUs (AMD EPYC).", "Together these used 6.7 vCPU-hours.", "Its runs, timed or not, include those on the perfect crystal, but not any shared ones behind its element's energy."]}}